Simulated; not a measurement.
{"formula": "LaMg2NbN4", "space_group": "Pmn2_1", "property": "point defect", "of": {"defect": "Nb on Mg's site"}, "method": {"name": "r²SCAN supercell at one k-point, searched from several starting structures in PBEsol, relaxed in VASP, given its energies by single points in our DFT code, corrected for its size, and set against HSE06's band edges", "program": "VASP 6.6.1 for the supercells' structures, with our DFT code for their energies, our DFT code for the band edges and the permittivity, and pydefect 0.10.1 for the correction", "known_error": "This sort of defect wasn't checked systematically, but donors' levels deeper than 0.1 eV were 0.4 eV from measured ones on average, and anion vacancies' 0.6 eV; formation energies were 0.5 eV off for Schottky and Frenkel pairs, nearly all in halides, and a like calculation of neutral oxygen vacancies was 0.8 eV off. All those tests but the oxygen vacancies' had VASP's energies for the supercells, and not our DFT code's. The cells weren't relaxed again in our DFT code, which would usually change the energies only slightly. A capture's relaxation and emission peak are more sensitive to that."}, "notes": ["Charges from +3 to −3 were calculated, in a supercell of 64 atoms whose images lie 10.9 Å apart. There, at one mean-value k-point, away from Γ, VASP relaxed 34 defect structures with PBEsol, and then, with r²SCAN, the best at each charge that the defect held. A relaxation stops, often at its first step in the second functional, once it is predicted to gain under 4 meV more in the first or 8 meV in the second, and that gain is counted. One that runs out of steps may have up to 50 meV left. The size correction (after Kumagai and Oba) uses a static permittivity of 11.6 to 15.5 by axis.", "The remaining notes are on the crystal's structure and ground state.", "The gap in r²SCAN is typically 20 to 30% too narrow, by our tests."], "caution": "Some of these results are doubtful; see the notes after them.", "values": {"host_band_gap_eV": 3.5, "stable_charges": [3, 2, 1, 0, -1], "transition_levels": [{"charges": "+3/+2", "above_valence_band_eV": 2.37, "below_conduction_band_eV": 1.14}, {"charges": "+2/+1", "above_valence_band_eV": 2.53, "below_conduction_band_eV": 0.98}, {"charges": "+1/0", "above_valence_band_eV": 2.97, "below_conduction_band_eV": 0.54}, {"charges": "0/-1", "above_valence_band_eV": 3.27, "below_conduction_band_eV": 0.23}], "formation_energy_with_fermi_level_at_valence_band_top_eV": {"+3": -4.68, "+2": -2.32, "+1": 0.21, "0": 3.18, "-1": 6.45, "-2": 9.99, "-3": 13.83}, "formation_energy_with_fermi_level_in_mid_gap_eV": 0.57, "growth_for_these_energies": {"favours_the_defect": "most", "chemical_potentials_from_elements_at_0_K_eV": {"Nb": -1.04, "Mg": -0.2}, "in_equilibrium_with": ["the phases into which the crystal would decompose, in its place", "solid Mg₂NbN₃ from the Materials Project", "solid MgNb₂N₃ from our own calculations"]}, "opposite_growth": {"chemical_potentials_from_elements_at_0_K_eV": {"Nb": -2.66, "Mg": -0.85}, "in_equilibrium_with": ["the phases into which the crystal would decompose, in its place", "N₂ gas at 1000 K and 1 bar", "solid Mg₂NbN₃ from the Materials Project", "solid Mg₃N₂ from the Materials Project"], "adds_to_formation_energy_eV": 0.97}, "unpaired_electrons": {"+3": 0, "+2": 1, "+1": 2, "0": null, "-1": null}, "capture_of_a_carrier": {"charge_before": 2, "captures": "hole", "zero_phonon_line_eV": 2.36, "relaxation_energy_eV": 0.5, "mean_phonon_energy_meV": 73, "huang_rhys_factor": null, "classical_barrier_to_nonradiative_capture_eV": null, "emission_peak_if_radiative_eV": 1.87, "emission_width_at_300_K_eV": 0.48}}, "structure": {"cell": {"a": 7.4, "b": 5.938, "c": 5.465}, "sites": [["La", "2a", 0, 0.1776, 0], ["Mg", "4b", 0.2493, 0.3316, 0.4846], ["Nb", "2a", 0, 0.8056, 0.4797], ["N", "2a", 0, 0.1352, 0.5322], ["N", "2a", 0, 0.786, 0.1245], ["N", "4b", 0.2162, 0.6608, 0.6055]], "relaxed_in": "r²SCAN", "starting_structure": "a calculated one from the Alexandria database"}, "ground_state": {"method": "r²SCAN", "program": "our DFT code", "energy_above_hull_meV_per_atom": 10, "magnetic_order": "none"}, "notes_on_the_results": {"notes": ["Aligned by the mean electrostatic potential, HSE06's valence-band top lies 0.52 eV below r²SCAN's, and its conduction-band bottom 0.13 eV above r²SCAN's, whose gap is 2.85 eV with the supercell's settings. Unless it is said below, a deep level stays put while those edges move, so its depth changes by that edge's shift.", "The formation energies and levels are from single points in our DFT code with r²SCAN, at the same k-point, on the structures that VASP relaxed: the perfect cell's and the defect's at charges of +3, +2, +1, 0, −1, −2 and −3. The elements' energies are our DFT code's too, as the chemical potentials are. The structures, the spins, the orbitals that decide which states count and the relaxation that follows a capture are VASP's. So are r²SCAN's own gap and band edges above.", "At a charge of +3, it has 4 N at 1.96 to 2.02 Å, where Mg had 4 N at 2.08 to 2.20 Å. At a charge of +2, with one unpaired electron and 54% of the atoms' spin on one Nb, it has 4 N at 1.97 to 2.07 Å, where Mg had 4 N at 2.08 to 2.20 Å. At a charge of +1, with two unpaired electrons and 68% of the atoms' spin on one Nb, it has 4 N at 2.03 to 2.14 Å, where Mg had 4 N at 2.08 to 2.20 Å, and lies 0.3 Å off the site. At a charge of 0, with three unpaired electrons and 61% of the atoms' spin on one Nb, it has 4 N at 2.09 to 2.19 Å, where Mg had 4 N at 2.08 to 2.20 Å. At a charge of −1, it has 4 N at 2.01 to 2.19 Å, where Mg had 4 N at 2.08 to 2.20 Å.", "These energies put the crystal 10 meV per atom above its competing phases of other formulas, which is within the functional's error, so it is taken as level with them, which narrows the chemical potentials' range or fixes them.", "At a charge of +2 the defect can capture a hole from the valence-band top, which frees 2.36 eV. The atoms then move, by 2.2 amu^½ Å in mass-weighted distance, and give 0.50 eV to phonons, so the emission peaks at 1.87 eV. Of that relaxation, 0.23 eV is the correction for the cell's size, mostly for the ions' polarisation beyond it. The motion and its forces are only those within the cell. By the forces that set off that motion, the phonons' mean energy is 73 meV. That makes the band 0.45 eV wide at half its height in the cold, and 0.48 eV at 300 K. The classical barrier to capture and the Huang–Rhys factor are too sensitive to the small forces that were left on the initial structure to be given. Any error in HSE06's gap passes into these energies. Stiff modes rule the phonons' mean energy, so a Huang–Rhys factor made from it would be a lower bound. This isn't the light of a transition within Nb's own d or f shells, which wasn't calculated. In our tests in GaN, this method's emission peaks were 0.15 to 0.9 eV too low.", "Where Nb has a partly filled d or f shell, its levels are less sure, since r²SCAN misplaces such a shell. The spin isn't settled, since with one unpaired electron the charge of 0 lies only about 0.04 eV higher than with three; and with two unpaired electrons the charge of −1 lies only about 0.01 eV higher than with none. Much of the conduction-band bottom lies on La, whose 4f levels r²SCAN misplaces, so the defect's levels are less sure than usual.", "N₂ is taken as no richer than at 1000 K and 1 bar, and all else is at 0 K. With the Fermi level less than 1.56 eV above the valence-band top its energy is below zero, so it would form until it had pushed the Fermi level back.", "The charge +2 is stable by only 0.08 eV, which is within this method's error, so it may not be stable at all. Each charge's spin was chosen at a k-point that splits degenerate levels, and in PBEsol unless another came close there, so a higher one may be the true one. Only the nearest neighbours are listed, so longer bonds may be left out. HSE06 often makes so wide a gap too narrow, by a few tenths of an eV or, in the widest, by over 2 eV, so levels may lie further from one edge or both than is given, and one just inside the true gap may be missed. The edges' error also passes into the formation energies of charged states, and of those with a shallow or localised carrier."]}, "run_times": {"this_property": ["Our DFT code, r²SCAN single point (16 atoms, 36 k-points): 10 s on 4 vCPUs (AMD EPYC).", "Our DFT code, HSE06 single point with band energies (16 atoms, 54 k-points, bands at 2 k-points): 1.7 min on 16 vCPUs (Intel Xeon).", "Our DFT code, r²SCAN single point with band energies (16 atoms, 72 k-points, bands at 4 k-points): 28 s on 4 vCPUs (Intel Xeon).", "Our DFT code, r²SCAN DFPT Γ-point phonons, permittivity and Born charges with their ground state (16 atoms, 36 k-points, further k-points of its own for the field's response): 41 s on 16 vCPUs (Intel Xeon).", "pydefect, finite-size charge corrections, 42 runs: 2 to 5 s each on 4 vCPUs (Intel Xeon), summing to 1.8 min.", "Our DFT code, r²SCAN single point, 8 runs (64 atoms, 1 k-point): from 17 s (charged cell) to 2.2 min (spin-polarised, charged cell) on 4 vCPUs (Intel Xeon), summing to 8.2 min.", "Its runs, timed or not, include those on the perfect crystal, and any on an element, but not those behind its hull of competing phases."]}}